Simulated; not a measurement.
{"formula": "Sr2SbAs2", "space_group": "P4/mbm", "property": "Bader charges", "method": {"name": "r²SCAN+rVV10, with Bader's analysis of the density", "program": "our DFT code", "known_error": "In our tests on over 100 crystals, our DFT code's and VASP's mean charges of an element differed by 0.01 e in the median, and by about 0.3 e at most, in perchlorates, where our DFT code's match a calculation with all the electrons."}, "notes": ["A Bader charge is not an oxidation state: in a salt it's usually smaller, and in an alloy it also counts how the atoms share the space.", "Our own script averages the atoms' charges, and gives any maximum of the density on a bond between two like atoms of a non-metal or metalloid to those atoms.", "Electrons between the atoms, as in an electride, count as an atom's unless the density has a maximum there.", "The values leave out spin–orbit coupling."], "structure": {"cell": {"a": 7.994, "c": 4.309}, "sites": [["Sr", "4g", 0.1518, 0.6518, 0], ["Sb", "2b", 0, 0, 0.5], ["As", "4h", 0.3423, 0.8423, 0.5]], "relaxed_in": "r²SCAN+rVV10", "starting_structure": "a calculated one from the Alexandria database"}, "values": {"mean_charges_e": {"Sr": 1.39, "Sb": -0.19, "As": -1.3}, "mean_basin_volumes_Å3": {"Sr": 19.1, "Sb": 34.7, "As": 32.4}}, "ground_state": {"method": "r²SCAN+rVV10", "program": "our DFT code", "energy_above_hull_meV_per_atom": 107, "magnetic_order": "none"}, "run_times": {"this_property": ["Our DFT code, r²SCAN+rVV10 single point with Bader charges (10 atoms, 350 k-points): 45 s on 4 vCPUs (Intel Xeon)."]}}